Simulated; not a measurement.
{"series": "On bare MgO(100), one Mg atom takes one HCOO after another", "what_changes": "their number", "about": "These values are gathered from the members' own records, and the series may have further members that aren't given here. A pair of members is compared in the methods that have both. The methods disagree on it if two put it in opposite orders, each by more than any stated margin, and it's otherwise too close to tell if one is within that margin. Signs are counted likewise. A percentage is null where the mean size is within the margin. Agreement between methods doesn't show that they're right.", "quantities": [{"quantity": "the energy to take up the last ligand from its acid, in eV", "methods_and_checks": ["A model of a step in thermal atomic layer etching. Materials and reagents are varied systematically, so this pair needn't be a known or workable etch. Each value is the energy of its equation's right side less the left, so a large positive one is a very unfavourable step. What isn't in square brackets is a gas. Each gas is the one written molecule, though some would condense or form dimers, as those of Al and Ga do strongly. Plane-wave PAW DFT, with no zero-point terms. Learned potentials proposed the structures, r²SCAN+rVV10 converged them, and any other method is a single point on those. RPBE has no dispersion term, so can put a state that dispersion binds, as it does a large adsorbed molecule, far too high. This sort missed our check against whether acetylacetone etches oxide powders continuously, a little or not at all, which tests only an order. Over 9 cases, the energy of an atom's whole removal from one flat face in r²SCAN+rVV10 put 7 of 20 like pairs (35%) in the measured order, where the mark was 75% and chance gives 50%. So these energies alone don't tell which oxides an acid etches. No other acid was tested. Split afterwards, 4 of 6 pairs of one valence were right, but only 3 of the other 14. The likely reason is that these energies lack the entropy of the gas that is used up, and so favour a metal that takes more ligands. With two or more ligands on the atom, one search alone can miss a far lower form. "], "members": [{"member": "1", "note": "[surface] + HCOOH → [Mg with 1 HCOO, 1 H].", "r²SCAN+rVV10": -1.65, "HSE06-D3(BJ)": -1.66, "rev-vdW-DF2": -1.38, "RPBE": -0.78, "ωB97M-V": -1.59}, {"member": "2", "note": "[Mg with 1 HCOO, 1 H] + HCOOH → [Mg with 2 HCOO, 2 H]. By a learned potential, the surface with 2 HCOO on its Mg atom and 2 H on its O atoms is metastable by about 0.9 eV.", "r²SCAN+rVV10": -0.98, "HSE06-D3(BJ)": -0.93, "rev-vdW-DF2": -0.74, "RPBE": -0.15, "ωB97M-V": -0.92}], "agreement": {"margin": 0.03, "all methods but RPBE": {"on_each_member's_sign": {"agree": 2, "disagree": 0}, "on_each_pair's_order": {"agree": 1, "disagree": 0}}, "all methods": {"on_each_member's_sign": {"agree": 2, "disagree": 0}, "on_each_pair's_order": {"agree": 1, "disagree": 0}}, "HSE06-D3(BJ) against r²SCAN+rVV10": {"on_each_member's_sign": {"agree": 2, "disagree": 0}, "on_each_pair's_order": {"agree": 1, "disagree": 0}, "mean_difference": 0.02, "mean_absolute_difference_as_percent_of_the_mean_size": 2.3, "mean_absolute_difference_in_changes_between_members_as_percent_of_their_mean_size": 9.0}, "rev-vdW-DF2 against r²SCAN+rVV10": {"on_each_member's_sign": {"agree": 2, "disagree": 0}, "on_each_pair's_order": {"agree": 1, "disagree": 0}, "mean_difference": 0.255, "mean_absolute_difference_as_percent_of_the_mean_size": 19.4, "mean_absolute_difference_in_changes_between_members_as_percent_of_their_mean_size": 4.5}, "ωB97M-V against r²SCAN+rVV10": {"on_each_member's_sign": {"agree": 2, "disagree": 0}, "on_each_pair's_order": {"agree": 1, "disagree": 0}, "mean_difference": 0.06, "mean_absolute_difference_as_percent_of_the_mean_size": 4.6, "mean_absolute_difference_in_changes_between_members_as_percent_of_their_mean_size": 0.0}, "RPBE against r²SCAN+rVV10": {"on_each_member's_sign": {"agree": 2, "disagree": 0}, "on_each_pair's_order": {"agree": 1, "disagree": 0}, "mean_difference": 0.85, "mean_absolute_difference_as_percent_of_the_mean_size": 64.6, "mean_absolute_difference_in_changes_between_members_as_percent_of_their_mean_size": 6.0}}}]}